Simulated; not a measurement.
{"formula": "Gd2Si2O7", "space_group": "P-1", "property": "surface energy and band edges", "of": {"face": "(0 1 -1)", "termination": "O, with O at 0.27 Å and GdO at 0.36 Å beneath it as cut"}, "method": {"name": "r²SCAN on a slab, with HSE06 for the band edges that are marked so", "program": "dft", "known_error": "Magnets with a gap are untested, and on ten faces of other crystals ionisation energies were on average 0.8 eV too low in r²SCAN and 0.4 eV off in HSE06, and up to 1.7 and 1.1 too low."}, "notes": ["The slab was started in the crystal's magnetic order, and no other was tried at the face.", "The band edges are the crystal's own, and leave out the face's states in the gap.", "The moments are sizes, for each element's outermost atoms, however deep those lie. Each is within a sphere whose radius is about 0.4 of its atom's shortest bond, so a change in that bond at the face changes the value by that alone.", "The cut breaks 15.6 Gd–O (2.22 to 2.60 Å) bonds per nm², for the two new faces together.", "The slab's atoms weren't shaken in DFT, so any distortion that orders the orbitals at the face may have been missed. In our tests with a U on six faces whose ions have a choice of orbitals, shaking lowered two surface energies, by 12 and 23%.", "The slab is bare and stoichiometric. A learned potential (PET-OMat, with Tb for Gd) chose its cut and starting positions, from which r²SCAN relaxed it, with its middle held. A reconstruction may have been missed.", "The remaining notes are on the crystal's structure and ground state.", "The gap in r²SCAN is typically 20 to 30% too narrow, by our tests.", "r²SCAN can choose the wrong magnetic order, or give one to a crystal that really has none."], "caution": "Some of these results are doubtful; see the notes after them.", "values": {"surface_energy_J_per_m2": 1.17, "ionisation_energy_eV": 6.57, "electron_affinity_eV": 2.19, "ionisation_energy_hse06_eV": 7.36, "electron_affinity_hse06_eV": 0.95, "gap_at_face_eV": 3.55, "filled_surface_states_above_valence_top_eV": 0.38, "empty_surface_states_below_conduction_bottom_eV": 0.45, "tensile_surface_stress_averaged_over_directions_N_per_m": 1.0, "outer_atoms_move_out_from_slab_middle_A": {"O": -0.02}, "moment_within_spheres_of_topmost_atoms_μB": {"Gd": 6.8}, "their_moment_within_spheres_in_the_crystal_μB": {"Gd": 6.83}}, "structure": {"cell": {"a": 6.679, "b": 6.713, "c": 12.137, "alpha": 94.05, "beta": 90.74, "gamma": 91.53}, "sites": [["Gd", "2i", 0.0518, 0.3267, 0.1165], ["Gd", "2i", 0.118, 0.0873, 0.3598], ["Gd", "2i", 0.3317, 0.8254, 0.1068], ["Gd", "2i", 0.3659, 0.2313, 0.6312], ["Si", "2i", 0.1476, 0.6244, 0.3839], ["Si", "2i", 0.1528, 0.151, 0.8834], ["Si", "2i", 0.3754, 0.7308, 0.5955], ["Si", "2i", 0.4883, 0.67, 0.8248], ["O", "2i", 0.0007, 0.6667, 0.0819], ["O", "2i", 0.0025, 0.9904, 0.8149], ["O", "2i", 0.0328, 0.2322, 0.5721], ["O", "2i", 0.0773, 0.419, 0.3164], ["O", "2i", 0.2276, 0.91, 0.6215], ["O", "2i", 0.2329, 0.0869, 0.0016], ["O", "2i", 0.2894, 0.7759, 0.3157], ["O", "2i", 0.2888, 0.5757, 0.493], ["O", "2i", 0.3028, 0.7101, 0.9059], ["O", "2i", 0.3431, 0.2142, 0.8127], ["O", "2i", 0.3588, 0.4867, 0.1277], ["O", "2i", 0.3784, 0.1376, 0.2093], ["O", "2i", 0.3991, 0.5801, 0.6968], ["O", "2i", 0.4168, 0.173, 0.4453]], "relaxed_in": "r²SCAN", "starting_structure": "a measured one from the Crystallography Open Database", "slab": {"atoms": 132, "thickness_A": 18.1, "surface_cell": {"a": 6.68, "b": 13.45, "gamma": 88.6}}}, "ground_state": {"method": "r²SCAN", "program": "dft", "energy_above_hull_meV_per_atom": 0, "magnetic_order": "ferrimagnetic", "kind_of_order_is_decided_in_this_method": false}, "notes_on_the_results": {"notes": ["The surface stress isn't converged with thickness: a thinner slab gives 0.6 N/m.", "Another cut of this face gives 1.08 J/m².", "The remaining notes are on the crystal's structure and ground state.", "The magnetic order is undecided, since the lowest states are too close to rank with confidence. Its opposed Gd moments are equal, as in an antiferromagnet, and it counts as ferrimagnetic only because no symmetry relates their sites."]}, "run_times": {"this_property": ["The learned potential PET-OMat, first guess at the structure, which DFT may not use (44 atoms): 21 s on 4 vCPUs (AMD EPYC).", "The learned potential PET-OMat, screening and relaxations of candidate slabs, 4 runs: from 3.9 min (at most 96 atoms, 1 face) to 16 min (at most 200 atoms, 6 faces) on 16 vCPUs, summing to 40 min.", "r²SCAN relaxation in a fixed cell, 10 runs (spin-polarised, cell with vacuum): from 47 s (44 atoms, 9 k-points, 7 steps) to 5.5 min (132 atoms, 6 k-points, 7 steps) on 16 vCPUs (AMD EPYC), summing to 26 min.", "r²SCAN single point, 3 runs (spin-polarised): from 64 s (44 atoms, 24 k-points) to 2.2 min (88 atoms, 6 k-points, cell with vacuum) on 4 vCPUs, summing to 5.0 min.", "r²SCAN single point, 15 runs (spin-polarised): from 20 s (44 atoms, 4 k-points, cell with vacuum) to 2.0 min (132 atoms, 6 k-points, cell with vacuum) on 16 vCPUs (AMD EPYC), summing to 15 min.", "r²SCAN single point (88 atoms, 9 k-points, spin-polarised, cell with vacuum): 6 s on one H100 GPU.", "r²SCAN single point with band energies, 6 runs (spin-polarised): from 15 s (44 atoms, 18 k-points, bands at 1 k-point) to 4.4 min (132 atoms, 6 k-points, bands at 17 k-points, cell with vacuum) on 16 vCPUs (AMD EPYC), summing to 18 min.", "r²SCAN single point with band energies (44 atoms, 12 k-points, bands at 1 k-point, spin-polarised): 34 s on 4 vCPUs (AMD EPYC 9R45).", "HSE06 single point with band energies (44 atoms, 12 k-points, bands at 2 k-points, spin-polarised): 57 s on 32 vCPUs (AMD EPYC).", "HSE06 single point, 3 runs (88 atoms, 2 k-points, spin-polarised, cell with vacuum): 23 to 38 min each on 32 vCPUs (AMD EPYC), summing to 87 min.", "HSE06 single point, 2 runs (44 atoms, 4 k-points, spin-polarised, cell with vacuum): 23 to 24 min each on 16 vCPUs (AMD EPYC).", "Together these used 86 vCPU-hours and 6 s of an H100.", "These runs were for 5 cuts of its faces together."]}}